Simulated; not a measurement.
{"formula": "KSrCoH6", "space_group": "F-43m", "property": "point defect", "of": {"defect": "H vacancy"}, "method": {"name": "DD-RSH-CAM supercell at one k-point, with the atoms held where r²SCAN left them after a search in PBEsol, and corrected for its size", "program": "VASP 6.6.1, with our DFT code for the band gap and the permittivities, and pydefect 0.10.1 for the correction", "known_error": "Seven anion vacancies' levels were 0.2 eV from measured ones on average."}, "notes": ["Charges from +1 to −1 were calculated, in a supercell of 72 atoms whose images lie 10.7 Å apart. There, at one mean-value k-point, away from Γ, VASP relaxed five defect structures with PBEsol, and then, with r²SCAN, the best at each charge that the defect held. A relaxation stops, often at its first step in the second functional, once it is predicted to gain under 4 meV more in the first or 8 meV in the second, and that gain is counted. One that runs out of steps may have up to 50 meV left. The size correction (after Kumagai and Oba) uses a static permittivity of 7.7.", "VASP then ran DD-RSH-CAM on three of the defect's structures and on the perfect cell, with the atoms held. Those are the states that were stable in r²SCAN or might become so, and the hybrid hasn't tested any other charge. The valence-band top is the perfect cell's highest level, moved by r²SCAN's step from its k-point to the true top, and the gap of 6.9 eV is DD-RSH-CAM's by our DFT code. DD-RSH-CAM's share of exact exchange falls from 100% at short range to 30% at long range, which is the inverse of the crystal's electronic permittivity, and is half way between at 0.4 Å. Where a band edge is made of d levels whose shell isn't full, DD-RSH-CAM's gap can be far too wide: by 1 to 3 eV in the monoxides from MnO to NiO (Liu et al., 2020, J. Phys.: Condens. Matter 32, 015502). In our tests it is 0.7 eV too wide in TiO₂, whose shell is empty, and in LiCoO₂, whose cobalt has no moment, it is 6.5 eV where HSE06 gives 4.2.", "The remaining notes are on the crystal's structure and ground state.", "The gap in r²SCAN is typically 20 to 30% too narrow, by our tests."], "caution": "Some of these results are doubtful; see the notes after them.", "structure": {"cell": {"a": 7.536}, "sites": [["K", "4a", 0, 0, 0], ["Sr", "4b", 0.5, 0.5, 0.5], ["Co", "4c", 0.25, 0.25, 0.25], ["H", "24g", 0.0448, 0.25, 0.25]], "relaxed_in": "r²SCAN", "starting_structure": "a calculated one, made by putting other elements into a structure from the Materials Project or the Crystallography Open Database and relaxing it with the learned potential PET-OMat"}, "values": {"host_band_gap_eV": 6.92, "stable_charges": [1, 0, -1], "transition_levels": [{"charges": "+1/0", "above_valence_band_eV": 3.02, "below_conduction_band_eV": 3.9}, {"charges": "0/-1", "above_valence_band_eV": 6.89, "below_conduction_band_eV": 0.03}]}, "ground_state": {"method": "r²SCAN", "program": "our DFT code", "energy_above_hull_meV_per_atom": 0, "magnetic_order": "none"}, "notes_on_the_results": {"notes": ["As the Fermi level rises through the gap, the defect's charge goes from +1 to 0, then −1. (+1/0) lies 3.02 eV above the valence-band top and 3.90 eV below the conduction-band bottom. (0/−1) lies 6.89 eV above the valence-band top and 0.03 eV below the conduction-band bottom.", "Counting from the valence-band top, the study from r²SCAN's energies, in HSE06's gap of 4.4 eV, has (+1/0) at 2.12 eV; (0/−1) at 4.31 eV. That puts (+1/0) 2.25 eV and (0/−1) 0.07 eV below HSE06's conduction-band bottom.", "At a charge of +1, its nearest Co (at first 1.55 Å away) moves by under 0.05 Å on average. At a charge of 0, with one unpaired electron and 86% of the atoms' spin on one Co, its nearest Co (at first 1.55 Å away) moves about 0.05 Å outwards. At a charge of −1, its nearest Co (at first 1.55 Å away) moves about 0.1 Å outwards.", "At a charge of 0, DD-RSH-CAM leaves a force of 1.0 eV/Å, net of any in the perfect cell, on an atom, so that state might gain up to some tenths of an eV by relaxing.", "The level (0/−1) lies so near the conduction-band bottom that the charge −1 may not be stable."]}, "run_times": {"this_property": ["Our DFT code, r²SCAN DFPT permittivity and Born charges with their ground state (9 atoms, 5×5×5 k-mesh, further k-points of its own for the field's response): 19 s on 4 vCPUs (Intel Xeon).", "Our DFT code, RPA@r²SCAN dielectric matrix at one q-point with its ground state (9 atoms, 4 k-points, 960 empty bands, 150 eV screening cutoff): 4 s on 16 vCPUs (AMD EPYC).", "Our DFT code, DD-RSH-CAM single point (9 atoms, 5×5×5 k-mesh): 18 s on 16 vCPUs (Intel Xeon).", "Our DFT code, DD-RSH-CAM's screened stand-in single point with band energies (9 atoms, 5×5×5 k-mesh, bands at 2 k-points): 28 s on 16 vCPUs (Intel Xeon).", "Our DFT code, r²SCAN single point (9 atoms, 5×5×5 k-mesh): 6 s on 4 vCPUs (Intel Xeon).", "Our DFT code, HSE06 single point with band energies (9 atoms, 5×5×5 k-mesh, bands at 2 k-points): 15 s on 16 vCPUs (Intel Xeon).", "Our DFT code, r²SCAN single point with band energies (9 atoms, 6×6×6 k-mesh, bands at 4 k-points): 9 s on 4 vCPUs (Intel Xeon).", "Our DFT code, r²SCAN DFPT Γ-point phonons, permittivity and Born charges with their ground state (9 atoms, 5×5×5 k-mesh, further k-points of its own for the field's response): 47 s on 4 vCPUs (Intel Xeon).", "pydefect, finite-size charge corrections, 6 runs: 1 to 3 s each on 4 vCPUs (AMD EPYC), summing to 12 s.", "Its runs, timed or not, include those on the perfect crystal, and the semilocal search for the defect's structures."]}}